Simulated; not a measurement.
{"formula": "NaBN2H6", "space_group": "P2_1/c", "property": "dielectric response", "method": {"name": "r²SCAN perturbation theory, at 0 K", "program": "dft"}, "notes": ["Harmonic stretches of bonds to H lie several per cent above the real ones.", "Any group that turns in the real crystal, and would add to the static permittivity, is held here in one orientation.", "The indices and the reflectance, at normal incidence, hold well below the gap and above the vibrations, and the polarisability is by Clausius and Mossotti's relation. A single permittivity is a mean over directions, and the single index and the reflectance follow from the mean electronic permittivity. The principal indices are listed lowest first, and the birefringence is their spread.", "Tensors have x along a and y in the plane of a and b, and a Born tensor is that of the atom at its site's listed position, with a row for each direction of the field. An element's sites are numbered in the structure's order.", "The listed frequencies are harmonic, at Γ and transverse, with each degenerate set given once. Stability away from Γ wasn't calculated.", "The remaining notes are on the crystal's structure and ground state.", "The gap in r²SCAN is typically 20 to 30% too narrow, by our tests."], "structure": {"cell": {"a": 5.032, "b": 7.804, "c": 10.152, "beta": 116.59}, "sites": [["Na", "4e", 0.1423, 0.0921, 0.3278], ["B", "4e", 0.1556, 0.737, 0.9589], ["N", "4e", 0.0693, 0.6936, 0.5756], ["N", "4e", 0.3103, 0.6005, 0.692], ["H", "4e", 0.0652, 0.1775, 0.6453], ["H", "4e", 0.0989, 0.1074, 0.9686], ["H", "4e", 0.2671, 0.6498, 0.4117], ["H", "4e", 0.3427, 0.6228, 0.0126], ["H", "4e", 0.4298, 0.6872, 0.7713], ["H", "4e", 0.452, 0.5575, 0.652]], "relaxed_in": "r²SCAN", "starting_structure": "a measured one from the Crystallography Open Database"}, "values": {"static_permittivity": 4.42, "electronic_permittivity": 2.44, "ionic_permittivity": 1.98, "refractive_index": 1.56, "principal_refractive_indices": [1.552, 1.556, 1.581], "birefringence": 0.029, "reflectance_below_the_gap": 0.048, "electronic_polarisability_Å3_per_formula_unit": 6.91, "static_permittivity_tensor": [[4.16, 0, 0], [0, 4.36, 0], [0, 0, 4.74]], "electronic_permittivity_tensor": [[2.41, 0, 0.02], [0, 2.42, 0], [0.02, 0, 2.49]], "born_charges_e": [{"site": "Na", "mean": 1.06, "tensor": [[0.99, -0.07, -0.02], [0.01, 1.08, -0.03], [-0.01, -0.06, 1.1]]}, {"site": "B", "mean": 0.8, "tensor": [[0.79, 0.02, -0.17], [0, 0.82, -0.02], [-0.19, 0.03, 0.79]]}, {"site": "N1", "mean": -0.72, "tensor": [[-0.88, 0.16, 0.34], [0.03, -0.58, -0.01], [0.46, -0.02, -0.71]]}, {"site": "N2", "mean": -0.42, "tensor": [[-0.29, -0.15, 0.1], [-0.16, -0.48, 0.07], [0.09, 0.19, -0.49]]}, {"site": "H1", "mean": -0.4, "tensor": [[-0.35, 0.07, -0.14], [0.1, -0.31, 0.19], [-0.21, 0.16, -0.54]]}, {"site": "H2", "mean": 0.17, "tensor": [[0.21, 0.14, -0.08], [0.08, 0.18, -0.04], [-0.1, -0.06, 0.12]]}, {"site": "H3", "mean": -0.47, "tensor": [[-0.44, 0.28, 0.11], [0.18, -0.59, -0.08], [0.22, -0.16, -0.38]]}, {"site": "H4", "mean": -0.41, "tensor": [[-0.36, 0.2, -0.15], [0.23, -0.54, 0.19], [-0.06, 0.11, -0.33]]}, {"site": "H5", "mean": 0.22, "tensor": [[0.29, -0.07, -0.1], [0.01, 0.09, -0.01], [-0.14, -0.1, 0.27]]}, {"site": "H6", "mean": 0.18, "tensor": [[0.03, 0.04, 0.1], [0.13, 0.32, -0.04], [-0.06, 0.05, 0.18]]}], "infrared_active_frequencies_cm-1": [83, 115, 118, 125, 131, 161, 166, 176, 177, 193, 213, 241, 255, 285, 296, 411, 424, 431, 436, 447, 451, 773, 778, 834, 837, 956, 958, 1018, 1019, 1027, 1031, 1150, 1156, 1171, 1178, 1200, 1202, 1225, 1225, 1287, 1294, 1455, 1456, 1653, 1653, 2161, 2162, 2304, 2306, 2320, 2334, 3354, 3355, 3475, 3477, 3488, 3489], "permittivity_that_each_adds": [0.12, 0.01, 0.01, 0.44, 0.06, 0.0, 0.3, 0.05, 0.01, 0.13, 0.25, 0.04, 0.03, 0.03, 0.12, 0.04, 0.0, 0.03, 0.05, 0.01, 0.02, 0.0, 0.05, 0.0, 0.0, 0.0, 0.01, 0.01, 0.0, 0.01, 0.0, 0.0, 0.02, 0.02, 0.0, 0.0, 0.0, 0.01, 0.0, 0.0, 0.0, 0.0, 0.0, 0.0, 0.01, 0.01, 0.02, 0.01, 0.01, 0.02, 0.0, 0.0, 0.0, 0.0, 0.0, 0.0, 0.0], "other_optical_frequencies_cm-1": [78, 87, 104, 116, 129, 135, 138, 140, 160, 168, 176, 183, 199, 206, 240, 247, 296, 309, 407, 407, 426, 442, 448, 450, 801, 804, 867, 870, 960, 962, 1020, 1020, 1042, 1057, 1148, 1150, 1179, 1182, 1199, 1202, 1229, 1231, 1293, 1298, 1452, 1454, 1642, 1642, 2170, 2177, 2317, 2330, 2336, 2341, 3355, 3356, 3473, 3475, 3488, 3489], "highest_polar_longitudinal_frequency_cm-1": 3490}, "ground_state": {"method": "r²SCAN", "program": "dft", "energy_above_hull_meV_per_atom": 218, "magnetic_order": "none"}, "notes_on_the_results": {"notes": ["Of the 1.98 that the ions add to the mean permittivity, 0.44 comes from the vibration at 125 cm⁻¹ (kinetic energy 55% Na and 32% N), 0.30 from that at 166 cm⁻¹ (46% Na, 34% N and 12% B) and 0.25 from that at 213 cm⁻¹ (48% B, 25% H, 15% Na and 11% N). The lowest vibration that adds 0.1 or more is at 83 cm⁻¹ (79% Na and 10% N), and adds 0.12. The polar vibrations' mean frequency, weighted by what each adds and taken over inverse squares, is 161 cm⁻¹.", "The lowest optical vibration's kinetic energy is 57% Na and 33% N, and the highest one's 93% H.", "The structure's symmetry forbids piezoelectricity."], "on_the_method": {"known_error": "In our tests against measurements, in r²SCAN, electronic permittivities of main-group and closed-shell compounds were typically 4% too high (65 crystals), and static ones under 20 were 4% off (85, mostly measured at room temperature), but no tested crystal was molecular or hydrogen-bonded."}}, "run_times": {"this_property": ["r²SCAN DFPT Γ-point phonons, permittivity and Born charges with their ground state (40 atoms, 36 k-points, further k-points of its own for the field's response): 36 s on 16 vCPUs (AMD EPYC)."]}}